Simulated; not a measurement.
{"formula": "Cr3NiRh4", "space_group": "I4/mmm", "property": "altermagnetism and spin splitting", "method": {"name": "r²SCAN", "program": "dft", "known_error": "Its classing of a given order agreed with a second analysis for all 137 antiferromagnets in our tests, so it is as sure as the calculated order and structure."}, "notes": ["The remaining notes are on the crystal's structure and ground state.", "r²SCAN puts the magnetic metals Cr, Fe and Co too low in energy beside many of their compounds, so one that has been made can seem unstable, most of all where that element is among its competing phases.", "r²SCAN can give a metal moments that are too large, or that the real one lacks, and can choose the wrong order.", "r²SCAN's large moments on Cr made several metals' volumes over 5% too large in our tests."], "structure": {"cell": {"a": 3.8, "c": 14.576}, "sites": [["Cr", "2a", 0, 0, 0], ["Cr", "4e", 0, 0, 0.2506], ["Ni", "2b", 0, 0, 0.5], ["Rh", "8g", 0, 0.5, 0.1227]], "relaxed_in": "r²SCAN", "starting_structure": "a calculated one from the Alexandria database"}, "values": {"is_altermagnet": false, "largest_spin_moment_within_a_sphere_μB": 2.77}, "ground_state": {"method": "r²SCAN", "program": "dft", "energy_above_hull_meV_per_atom": 28, "magnetic_order": "antiferromagnetic"}, "notes_on_the_results": {"notes": ["In the calculated order, spins are opposed in all of the Cr1–Ni pairs at 2.69 Å and in all of the Cr2–Cr2 pairs at 2.69 Å. An element's sites are numbered as they come in the structure. The real crystal's pattern can be another.", "It isn't an altermagnet, since a translation takes one spin's atoms to the other's, which makes the two spins' bands the same at every k-point. None of the orders that were searched is one."]}}